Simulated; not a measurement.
{"formula": "Ag3NbCl2F6", "space_group": "C2/m", "property": "band gap", "method": {"name": "HSE06, without phonons or spin–orbit coupling, but for the values that name the coupling", "program": "dft", "known_error": "In our tests on nine compounds of Cu with an early transition metal, HSE06 was usually too wide, by 0.3 eV on average, and in two such oxides of Ag it was within 0.25."}, "notes": ["Coordinates of k are in the reciprocal axes of the conventional cell."], "values": {"band_gap_eV": 3.5, "gap_type": "indirect", "valence_top_at": "zone-boundary point k = (1, 0, −0.5)", "conduction_bottom_at": "Γ", "least_direct_gap_eV": 3.56, "least_direct_gap_at": "Γ", "band_gap_with_spin_orbit_eV": 3.42}, "structure": {"cell": {"a": 13.576, "b": 7.018, "c": 4.622, "beta": 92.31}, "sites": [["Ag", "2a", 0, 0, 0], ["Ag", "4f", 0.25, 0.25, 0.5], ["Nb", "2d", 0, 0.5, 0.5], ["Cl", "4i", 0.1794, 0, 0.1818], ["F", "4i", 0.3871, 0, 0.7312], ["F", "8j", 0.0609, 0.3052, 0.7331]], "relaxed_in": "r²SCAN", "starting_structure": "a calculated one from the Alexandria database"}, "ground_state": {"method": "r²SCAN", "program": "dft", "energy_above_hull_meV_per_atom": 19, "band_gap_eV": 2.43, "magnetic_order": "none"}, "notes_on_the_results": {"notes": ["The gap with spin–orbit coupling is HSE06's, less the 0.08 eV that the coupling takes from the gap in r²SCAN on this structure."]}, "run_times": {"this_property": ["HSE06 single point with band energies (12 atoms, 48 k-points, bands at 4 k-points): 30 s on 16 vCPUs (Intel Xeon).", "r²SCAN+SOC single point with band energies (12 atoms, 48 k-points, with a search for the band edges over many further k-points): 20 s on 16 vCPUs (Intel Xeon).", "Together these used 13 vCPU-minutes.", "Of these, the runs added for a study of the band edges with spin–orbit coupling (methods run: r²SCAN+SOC) used 5.3 vCPU-minutes.", "A calculation may also rest on runs that weren't added for it."]}}